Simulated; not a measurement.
{"formula": "Na2Co2TeO6", "space_group": "C2/m", "property": "Bader charges", "method": {"name": "r²SCAN+U (U = 2.3 eV on Co), with Bader's analysis of the density", "program": "our DFT code", "known_error": "In our tests on over 100 crystals, our DFT code's and VASP's mean charges of an element differed by 0.01 e in the median, and by about 0.3 e at most, in perchlorates, where our DFT code's match a calculation with all the electrons."}, "notes": ["A Bader charge is not an oxidation state: in a salt it's usually smaller, and in an alloy it also counts how the atoms share the space.", "Our own script averages the atoms' charges, and gives any maximum of the density on a bond between two like atoms of a non-metal or metalloid to those atoms.", "The values leave out spin–orbit coupling.", "The remaining notes are on the crystal's structure and ground state.", "In our tests on oxides, the gap in r²SCAN with a U missed measured ones by 0.5 eV on average, and was about as often too wide as too narrow.", "r²SCAN+U can choose the wrong magnetic order, or give one to a crystal that really has none."], "structure": {"cell": {"a": 5.368, "b": 9.081, "c": 5.749, "beta": 109.62}, "sites": [["Na", "4g", 0, 0.1781, 0], ["Co", "4h", 0, 0.3358, 0.5], ["Te", "2c", 0, 0, 0.5], ["O", "4i", 0.2322, 0, 0.3041], ["O", "8j", 0.2201, 0.1569, 0.6961]], "relaxed_in": "r²SCAN+U (U = 2.3 eV on Co)", "starting_structure": "a calculated one from the Open Quantum Materials Database"}, "values": {"mean_charges_e": {"Na": 0.88, "Co": 1.37, "Te": 3.34, "O": -1.31}, "mean_basin_volumes_Å3": {"Na": 8.2, "Co": 9.4, "Te": 8.6, "O": 14.6}}, "ground_state": {"method": "r²SCAN+U", "program": "our DFT code", "energy_above_hull_meV_per_atom": 0, "magnetic_order": "antiferromagnetic"}, "run_times": {"this_property": ["Our DFT code, r²SCAN+U single point with Bader charges (22 atoms, 144 k-points, spin-polarised): 47 s on 16 vCPUs (Intel Xeon)."]}}